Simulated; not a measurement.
{"formula": "Nb4NiRu5", "space_group": "C2/m", "property": "Mössbauer parameters", "of": {"nucleus": "99Ru"}, "method": {"name": "r²SCAN", "program": "dft", "known_error": "In our tests its isomer shifts missed 11 measured ones by 0.06 mm/s on average, of a range of 1.9."}, "notes": ["The parameters are for atoms at rest. Velocities are for the γ ray of 89.4 keV. The coupling is eQVzz, for the excited level's tabulated quadrupole moment Q of +231 mb (Stone, IAEA, INDC(NDS)-0833, 2021). A site's number counts its element's sites in the structure's order.", "The hyperfine field rests on the calculated magnetic order, leaves out its orbital and dipolar parts, which can be as large, and isn't given as a value. In our tests on two oxides, with parallel spins, it was 0.9 and 2.9 times the measured one.", "The isomer shift is against Ru metal, from the density at the nucleus by a straight line that is fitted to the measured shifts of 11 sites. Four of those are complex ions, which we calculated in salts of our own choice. We haven't compared this nucleus's calculated couplings with measured ones.", "The gradients are those of the magnetic state, whose order, uneven filling of the orbitals or slight distortion can give a site a gradient or an asymmetry that the structure's symmetry forbids."], "caution": "The crystal's structure or ground state is in some doubt; see the notes after the results.", "values": {"sites": {"Ru1": {"isomer_shift_mm_per_s": -0.06, "quadrupole_coupling_mm_per_s": 0.34, "Vzz_1e21_V_per_m2": 4.44, "asymmetry": 0.3, "Vzz_axis": "along b", "contact_hyperfine_field_T": null}, "Ru2": {"isomer_shift_mm_per_s": 0.02, "quadrupole_coupling_mm_per_s": -0.4, "Vzz_1e21_V_per_m2": -5.13, "asymmetry": 0.52, "Vzz_axis": "towards a neighbouring Ru", "contact_hyperfine_field_T": null}, "Ru3": {"isomer_shift_mm_per_s": 0.01, "quadrupole_coupling_mm_per_s": 0.31, "Vzz_1e21_V_per_m2": 3.99, "asymmetry": 0.13, "Vzz_axis": "at 84° to its shortest bond (to Nb)", "contact_hyperfine_field_T": null}}, "mean_isomer_shift_mm_per_s": 0.0}, "structure": {"cell": {"a": 14.32, "b": 4.223, "c": 5.335, "beta": 110.33}, "sites": [["Nb", "4i", 0.1958, 0, 0.1306], ["Nb", "4i", 0.418, 0, 0.6574], ["Ni", "2a", 0, 0, 0], ["Ru", "2c", 0, 0, 0.5], ["Ru", "4i", 0.203, 0, 0.62], ["Ru", "4i", 0.3846, 0, 0.1352]], "relaxed_in": "r²SCAN", "starting_structure": "a calculated one from the Alexandria database"}, "ground_state": {"method": "r²SCAN", "program": "dft", "energy_above_hull_meV_per_atom": 40, "magnetic_order": "antiferromagnetic"}, "notes_on_the_results": {"notes": ["At Ru1 the calculation gives a contact hyperfine field of size 1.6 T.", "At Ru2 the calculation gives a contact hyperfine field of size 0.1 T.", "At Ru3 the calculation gives a contact hyperfine field of size 0.1 T.", "By Löwdin's projections, Ru1's d orbitals hold 7.30 electrons, and dxy + dx²−y² − (dxz + dyz)/2 − dz² is +0.03, with z along the axis of Vzz; Ru2's d orbitals hold 7.30 electrons, and dxy + dx²−y² − (dxz + dyz)/2 − dz² is −0.04, with z along the axis of Vzz; Ru3's d orbitals hold 7.33 electrons, and dxy + dx²−y² − (dxz + dyz)/2 − dz² is +0.05, with z along the axis of Vzz. These counts move charge from anions to cations, so they compare only between sites with like neighbours, and to about 0.03 electron. A positive imbalance makes Vzz more positive, but uneven p orbitals, which aren't counted, often outweigh it.", "The remaining notes are on the crystal's structure and ground state.", "DFT often gives a metal weak moments that the real one lacks, so this one's may not be real."]}, "run_times": {"this_property": ["r²SCAN single point with electric field gradients, 2 runs (20 atoms, spin-polarised): 2.6 min (315 k-points) and 5.9 min (720 k-points) on 16 vCPUs (AMD EPYC).", "r²SCAN single point (20 atoms, 288 k-points, spin-polarised): 2.8 min on 16 vCPUs (AMD EPYC).", "Together these used 3.0 vCPU-hours."]}}